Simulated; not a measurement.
{"formula": "Mg2GeSiN4", "space_group": "Pmn2_1", "property": "lattice thermal conductivity", "of": {"temperature_K": 300}, "method": {"name": "the phonons' Boltzmann equation with three-phonon, four-phonon and isotope scattering, and wave-like tunnelling between branches, on forces from r²SCAN", "program": "The DFT code, phono3py 4.13 and FourPhonon 1.3, with our own scripts for the force constants", "known_error": "In our test of r²SCAN near 300 K on 44 crystals that are bonded in three dimensions, it lay typically 13% above single crystals' measured values and 50% above polycrystals', and one in ten was off by a factor of 2."}, "notes": ["Ge and Si are ordered here on sites with like surroundings, over which a real sample may mix them at random. The conductivity is the ordered model's. Scattering by disorder is left out, so the disordered alloy's may be several times lower, above all where it mixes unlike masses.", "The conductivity is a mean over directions, for the perfect lattice as it is at 0 K, whether or not that survives to this temperature.", "The force constants were fitted to the forces in 86 randomly displaced supercells, with Born charges found by perturbation theory with r²SCAN.", "The strongest bonds set the cubic forces' share, which says little of a loosely held atom.", "The carriers' medians are weighted by the heat that each mode carries, and that of the free path needn't be the product of the other two. These medians follow whichever modes still carry the heat, so more scattering can raise them.", "Branches are counted from the lowest at each wavevector.", "The phonons' mesh has 441 wavevectors, and a listed mode's share of the heat is that of all its equivalent wavevectors together. The modes nearest Γ also stand for the longer waves that the mesh misses, so their shares, and those of the lowest frequencies, depend on the mesh.", "The grains' walls are taken to scatter every phonon. The values by axis within one grain have the bulk crystal's tunnelling.", "An element's sites are numbered in the order in which the structure lists them.", "Wavevectors q are in the reciprocal axes of the conventional cell.", "The remaining notes are on the crystal's structure and ground state.", "The gap in r²SCAN is typically 20 to 30% too narrow, by our tests."], "structure": {"cell": {"a": 6.137, "b": 5.701, "c": 5.083}, "sites": [["Mg", "4b", 0.2497, 0.1688, 0], ["Ge", "2a", 0, 0.3494, 0.4904], ["Si", "2a", 0, 0.657, 0.99], ["N", "2a", 0, 0.377, 0.1261], ["N", "2a", 0, 0.6393, 0.6487], ["N", "4b", 0.2395, 0.8121, 0.0858]], "relaxed_in": "r²SCAN", "starting_structure": "a calculated one from the Alexandria database"}, "values": {"conductivity_W_per_m_K": 63, "conductivity_by_axis_W_per_m_K": {"a": 75, "b": 45, "c": 70}, "isotopically_pure_conductivity_W_per_m_K": 69, "conductivity_in_100_nm_grains_W_per_m_K": 21, "conductivity_by_axis_within_one_100_nm_grain_W_per_m_K": {"a": 28, "b": 14, "c": 22}, "frequency_below_which_heat_is_carried_in_100_nm_grains_cm-1": {"50%": 147, "90%": 336}, "percent_of_heat_by_the_lowest_three_branches_in_100_nm_grains": 65, "lattice_thermal_diffusivity_mm2_per_s": 26, "isochoric_heat_capacity_MJ_per_m3_K": 2.4, "heat_carriers": {"median_free_path_nm": 250, "median_speed_km_per_s": 4.9, "median_lifetime_ps": 47, "percent_of_heat_capacity_that_carries_half_the_heat": 0.99}, "frequency_below_which_heat_is_carried_cm-1": {"50%": 95, "90%": 200}, "percent_of_heat_by_frequency_cm-1": {"0 to 50": 16, "50 to 100": 36, "100 to 150": 27, "150 to 200": 11, "200 to 250": 3, "250 to 300": 3, "over 300": 5}, "percent_of_heat_by_branch": {"1": 34, "2": 30, "3": 22, "4": 3, "5": 1, "6": 1, "7 to 48": 9}, "modes_that_carry_the_most_heat": [{"branch": 2, "at": "q = (0, 0, 1/9)", "equivalent_wavevectors": 2, "frequency_cm-1": 39, "speed_km_per_s": 5.2, "lifetime_ps": 340, "percent_of_heat": 2.6}, {"branch": 2, "at": "q = (1/7, 1/7, 1/9)", "equivalent_wavevectors": 8, "frequency_cm-1": 75, "speed_km_per_s": 5.7, "lifetime_ps": 83, "percent_of_heat": 2.6}, {"branch": 3, "at": "q = (1/7, 0, 1/9)", "equivalent_wavevectors": 4, "frequency_cm-1": 91, "speed_km_per_s": 8.6, "lifetime_ps": 68, "percent_of_heat": 2.5}, {"branch": 3, "at": "q = (1/7, 0, 0)", "equivalent_wavevectors": 2, "frequency_cm-1": 74, "speed_km_per_s": 9.3, "lifetime_ps": 92, "percent_of_heat": 2.5}, {"branch": 2, "at": "q = (0, 1/7, 0)", "equivalent_wavevectors": 2, "frequency_cm-1": 44, "speed_km_per_s": 5.2, "lifetime_ps": 260, "percent_of_heat": 2.4}, {"branch": 1, "at": "q = (0, 0, 1/9)", "equivalent_wavevectors": 2, "frequency_cm-1": 33, "speed_km_per_s": 4.5, "lifetime_ps": 420, "percent_of_heat": 2.4}, {"branch": 1, "at": "q = (1/7, 0, 1/9)", "equivalent_wavevectors": 4, "frequency_cm-1": 50, "speed_km_per_s": 5.1, "lifetime_ps": 170, "percent_of_heat": 2.3}, {"branch": 3, "at": "q = (1/7, 1/7, 1/9)", "equivalent_wavevectors": 8, "frequency_cm-1": 113, "speed_km_per_s": 7.8, "lifetime_ps": 39, "percent_of_heat": 2.2}], "heat_capacity_weighted_anharmonic_linewidth_percent_of_frequency": 0.41, "cubic_forces_at_classical_thermal_displacements_percent_of_harmonic": 13, "four_phonon_percent_of_heat_carrying_phonons_scattering": 2, "tunnelling_percent_of_conductivity": 0}, "ground_state": {"method": "r²SCAN", "program": "dft", "energy_above_hull_meV_per_atom": 55, "magnetic_order": "none"}, "notes_on_the_results": {"notes": ["The conductivity would be 2% higher without four-phonon scattering, and 1% lower in the relaxation-time approximation.", "Our own correction for the longest sound waves, which phono3py's mesh samples poorly, gives 15% of the conductivity.", "By the fitted force constants, the lowest optical mode at Γ is 168 cm⁻¹, moving the atoms mostly along a, with 62% of its kinetic energy on Ge, 18% on N (14% on N3) and 12% on Si; and the lowest mode of the waves that double the cell, at q = (0, 1/2, 0), is 74 cm⁻¹, moving the atoms mostly along a, with 40% of its kinetic energy on Ge, 26% on N (14% on N3), 19% on Mg and 14% on Si.", "A separate calculation of its harmonic spectrum, by frozen waves, found no imaginary mode at its own wavevectors."]}, "run_times": {"this_property": ["Drawing of randomly displaced supercells: 3 s on 4 vCPUs (Intel Xeon).", "r²SCAN single point, 60 runs: from 8 s (80 atoms, 4 k-points) to 20 s (80 atoms, 9 k-points) on 16 vCPUs (AMD EPYC), summing to 11 min.", "r²SCAN single point, 30 runs: from 11 s (48 atoms, 4 k-points) to 27 s (80 atoms, 3 k-points) on 4 vCPUs (AMD EPYC), summing to 9.1 min.", "r²SCAN DFPT permittivity and Born charges with their ground state (16 atoms, 54 k-points, further k-points of its own for the field's response): 25 s on 16 vCPUs (AMD EPYC).", "phono3py and FourPhonon, phonon Boltzmann transport with three-phonon scattering and randomly sampled four-phonon processes, after a fit of force constants to given forces (16 atoms, 441 three-phonon q-points): 3.8 min on 16 vCPUs (AMD EPYC).", "Together these used 4.7 vCPU-hours."]}}